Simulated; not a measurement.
{"formula": "Y2Ru5ZnB2", "space_group": "P4/mbm", "property": "Bader charges", "method": {"name": "r²SCAN, with Bader's analysis of the density", "program": "our DFT code", "known_error": "In our tests on over 100 crystals, our DFT code's and VASP's mean charges of an element differed by 0.01 e in the median, and by about 0.3 e at most, in perchlorates, where our DFT code's match a calculation with all the electrons."}, "notes": ["Sites are numbered by element in the order of the structure's list, and are given only where an element's atoms differ by 0.05 e or more.", "A Bader charge is not an oxidation state: in a salt it's usually smaller, and in an alloy it also counts how the atoms share the space.", "Our own script averages the atoms' charges, and gives any maximum of the density on a bond between two like atoms of a non-metal or metalloid to those atoms.", "Electrons between the atoms, as in an electride, count as an atom's unless the density has a maximum there."], "values": {"mean_charges_e": {"Y": 1.61, "Ru": -0.5, "Zn": 0.04, "B": -0.38}, "charges_of_unlike_sites_e": {"Ru1": -0.39, "Ru2": -0.53}, "mean_basin_volumes_Å3": {"Y": 12.8, "Ru": 17.1, "Zn": 13.0, "B": 8.2}}, "structure": {"cell": {"a": 9.498, "c": 3.106}, "sites": [["Y", "4g", 0.1752, 0.6752, 0], ["Ru", "2c", 0, 0.5, 0.5], ["Ru", "8j", 0.0703, 0.218, 0.5], ["Zn", "2a", 0, 0, 0], ["B", "4g", 0.3757, 0.8757, 0]], "relaxed_in": "r²SCAN", "starting_structure": "a calculated one from the Alexandria database"}, "ground_state": {"method": "r²SCAN", "program": "our DFT code", "energy_above_hull_meV_per_atom": 53, "magnetic_order": "none"}, "run_times": {"this_property": ["Our DFT code, r²SCAN single point with Bader charges (20 atoms, 324 k-points): 29 s on 16 vCPUs (Intel Xeon)."]}}